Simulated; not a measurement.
{"formula": "Zr2AuGa3", "space_group": "Cm", "property": "Mössbauer parameters", "of": {"nucleus": "197Au"}, "method": {"name": "r²SCAN", "program": "dft", "known_error": "Those of linear gold(I) were 11 to 38% too small, and those of square-planar gold(III) up to 1.9 mm/s off, most of all where the measured one is near zero."}, "notes": ["Spin–orbit coupling is left out, which can move the gradients at and beside Au. In our tests it moved some heavy elements' by next to nothing, and Bi's in Bi₂Se₃ by over half.", "The line was fitted to shifts from −1.47 to +2.45 mm/s, so one outside that range may be further off."], "values": {"sites": {"Au": {"isomer_shift_mm_per_s": null, "quadrupole_splitting_mm_per_s": 1.53, "Vzz_1e21_V_per_m2": 14.1, "asymmetry": 0.39, "Vzz_axis": "at 72° to its shortest bond (to Ga)"}}}, "structure": {"cell": {"a": 10.158, "b": 4.156, "c": 6.683, "beta": 130.53}, "sites": [["Zr", "2a", 0, 0, 0], ["Zr", "2a", 0.1108, 0, 0.6159], ["Au", "2a", 0.3896, 0, 0.2081], ["Ga", "2a", 0.3933, 0, 0.6097], ["Ga", "2a", 0.7091, 0, 0.4248], ["Ga", "2a", 0.7098, 0, 0.0088]], "relaxed_in": "r²SCAN", "starting_structure": "a guess, made by putting other elements into another crystal's structure, and relaxing or resizing it with learned potentials"}, "ground_state": {"method": "r²SCAN", "program": "dft", "energy_above_hull_meV_per_atom": 16, "magnetic_order": "none"}, "notes_on_the_results": {"notes": ["The parameters are for atoms at rest. Velocities are for the γ ray of 77.3 keV. The splitting has the sign of eQVzz, for the ground level's tabulated quadrupole moment Q of +547 mb (Stone, IAEA, INDC(NDS)-0833, 2021).", "At Au the isomer shift comes out as +3.87 mm/s.", "By Löwdin's projections in the DFT code, Au's d orbitals hold 9.50 electrons, and dxy + dx²−y² − (dxz + dyz)/2 − dz² is −0.03, with z along the axis of Vzz. These counts move charge from anions to cations, so they compare only between sites with like neighbours, and to about 0.03 electron. A positive imbalance makes Vzz more positive, but uneven p orbitals, which aren't counted, often outweigh it.", "The isomer shift is against a source in Pt, from the density at the nucleus by a straight line that is fitted to the measured shifts of 12 sites. It misses those by nearly a fifth of their range, so the shift isn't given as a value."]}, "run_times": {"this_property": ["r²SCAN single point with electric field gradients (6 atoms, 3,840 k-points): 65 s on 16 vCPUs (Intel Xeon).", "r²SCAN single point with electric field gradients on a coarser k-mesh as a check (6 atoms, 1,792 k-points): 70 s on 4 vCPUs (Intel Xeon).", "r²SCAN single point (6 atoms, 864 k-points): 51 s on 4 vCPUs (AMD EPYC).", "Together these used 25 vCPU-minutes."]}}